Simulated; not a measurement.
{"formula": "NaCd2OsO6", "space_group": "P2_1/c", "property": "Mössbauer parameters", "of": {"nucleus": "189Os"}, "method": {"name": "r²SCAN", "program": "dft", "known_error": "These runs use the DFT code's usual PAW data, as the ground state did."}, "notes": ["The parameters are for atoms at rest. Velocities are for the γ ray of 36.2 keV. The coupling is eQVzz, for the ground level's tabulated quadrupole moment Q of +860 mb (Stone, IAEA, INDC(NDS)-0833, 2021).", "The hyperfine field rests on the calculated magnetic order, leaves out its orbital and dipolar parts, which can be as large, and isn't given as a value. It has hardly been tested at this nucleus, and may be several times off.", "The isomer shift is against a source of ¹⁸⁹Ir, from the density at the nucleus by a straight line that is fitted to the measured shifts of 5 sites. So few sites, none of them in an alloy, make the known error itself unsure, and three of them are complex ions, which we calculated in salts of our own choice. We haven't compared this nucleus's calculated couplings with measured ones.", "Spin–orbit coupling is left out, which can move the gradients at and beside Os. In our tests it moved some heavy elements' by next to nothing, and Bi's in Bi₂Se₃ by over half.", "The gradients are those of the magnetic state, whose order, uneven filling of the orbitals or slight distortion can give a site a gradient or an asymmetry that the structure's symmetry forbids.", "The gradient at Os depends on how its open d shell is filled, which spin–orbit coupling, left out here, can change. In our tests on four salts of Fe with nearly degenerate d orbitals, the splittings were mostly 1.6 to 3 times too large.", "Where the asymmetry is near 1, the signs and Vzz's axis say little.", "The remaining notes are on the crystal's structure and ground state.", "The magnetic orders were compared without spin–orbit coupling, which is strong on Os, and can change which is lowest.", "r²SCAN can choose the wrong magnetic order, or give one to a crystal that really has none."], "caution": "The crystal's structure or ground state is in some doubt; see the notes after the results.", "values": {"sites": {"Os": {"isomer_shift_mm_per_s": -1.88, "quadrupole_coupling_mm_per_s": -9.68, "Vzz_1e21_V_per_m2": -13.6, "asymmetry": 0.91, "Vzz_axis": "at 71° to its shortest bond (to O)", "contact_hyperfine_field_T": null}}}, "structure": {"cell": {"a": 5.546, "b": 5.585, "c": 9.768, "beta": 124.67}, "sites": [["Na", "2a", 0, 0, 0], ["Cd", "4e", 0.23, 0.0422, 0.7346], ["Os", "2d", 0.5, 0, 0.5], ["O", "4e", 0.1723, 0.0803, 0.2792], ["O", "4e", 0.2451, 0.6553, 0.0413], ["O", "4e", 0.443, 0.2188, 0.0763]], "relaxed_in": "r²SCAN", "starting_structure": "a calculated one from the Alexandria database"}, "ground_state": {"method": "r²SCAN", "program": "dft", "energy_above_hull_meV_per_atom": 39, "magnetic_order": "antiferromagnetic"}, "notes_on_the_results": {"notes": ["At Os the calculation gives a contact hyperfine field of size 29.4 T.", "By Löwdin's projections in the DFT code, Os's d orbitals hold 5.47 electrons, and dxy + dx²−y² − (dxz + dyz)/2 − dz² is −0.14, with z along the axis of Vzz. These counts move charge from anions to cations, so they compare only between sites with like neighbours, and to about 0.03 electron. A positive imbalance makes Vzz more positive, but uneven p orbitals, which aren't counted, often outweigh it.", "The remaining notes are on the crystal's structure and ground state.", "The ground state's band edges weren't searched for again with spin–orbit coupling, so its gap with that may be too wide.", "Without a U, the gap in r²SCAN of a compound with moments on an open d shell can be several times too narrow."]}, "run_times": {"this_property": ["r²SCAN single point with electric field gradients (40 atoms, 180 k-points, spin-polarised): 46 s on 16 vCPUs (Intel Xeon).", "r²SCAN single point (40 atoms, 180 k-points, spin-polarised): 2.4 min on 16 vCPUs (Intel Xeon).", "Together these used 50 vCPU-minutes."]}}